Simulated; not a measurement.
{"formula": "CaGe2", "space_group": "P-3m1", "property": "optical response and colour of a metal", "method": {"name": "r²SCAN", "program": "dft", "known_error": "In our tests on 21 metals, its reflectance near 633 nm missed the measured one by 4 percentage points in the median, but by 19 to 28 in copper, TiN and AuAl₂, and in an earlier test by 38 in VN."}, "notes": ["The spectrum is that of independent particles, without local fields or spin–orbit coupling. The free electrons' damping isn't calculated, but taken as 0.1 eV. The transitions between bands are smeared by 0.1 eV, and their lifetimes, which would smooth peaks and dips, are left out.", "A reflectance is a flat surface's at normal incidence, and the colour is that of its mirror reflection in daylight. They and ε are means over polarisations. The film is free-standing and has that mean ε, and the sunlight is AM1.5G. The sphere is far smaller than the wavelength, and a value for a range is a mean over photon energy.", "The lowest plasmon is taken as the first energy at which ε₁ rises through zero with an ε₂ under 2, or under 5 if that zero is sharp. The strongest peak of energy loss can lie far higher. Over 8 eV ε₁ often grazes zero, so the plasmon can be many eV wide, and another zero could have counted. Its energy hasn't been tested against measurement."], "values": {"unscreened_plasma_energy_of_free_electrons_eV": 1.51, "polarisation_of_plasmon_and_onset": "none, as they are those of the mean ε", "lowest_plasmon_eV": 14.43, "interband_onset_eV": null, "reflectance_percent": {"450 nm": 53, "550 nm": 47, "633 nm": 45, "650 nm": 45}, "permittivity_at_633_nm": {"ε1": 21, "ε2": 12}, "interband_ε2": {"0.5 eV": 1.5, "0.75 eV": 0.9, "1 eV": 2.6, "1.25 eV": 4.7, "1.5 eV": 6.7, "2 eV": 13, "3 eV": 22, "5 eV": 8.4}, "colour_CIELAB": {"L*": 75, "a*": -1, "b*": -5, "C*": 5}, "sunlight_absorbed_by_an_opaque_piece_percent": 57, "daylight_through_a_10_nm_film_percent": 22, "width_of_hyperbolic_range_eV": 0.0, "absorption_of_a_small_sphere_in_water_um2_per_um3": {"400 to 700 nm": 7.5, "700 to 1350 nm": 1.6}, "mean_interband_ε2_from_800_to_2500_nm": 3.2}, "structure": {"cell": {"a": 3.986, "c": 20.63}, "sites": [["Ca", "2c", 0, 0, 0.1198], ["Ca", "2d", "1/3", "2/3", 0.3733], ["Ge", "2c", 0, 0, 0.2729], ["Ge", "2d", "1/3", "2/3", 0.2198], ["Ge", "2d", "1/3", "2/3", 0.5266], ["Ge", "2d", "1/3", "2/3", 0.9751]], "relaxed_in": "r²SCAN", "starting_structure": "a calculated one from the Open Quantum Materials Database"}, "ground_state": {"method": "r²SCAN", "program": "dft", "energy_above_hull_meV_per_atom": 0, "magnetic_order": "none"}, "notes_on_the_results": {"notes": ["The mean ε₁ first rises through zero at 0.39 eV, but with an ε₂ of 6.0 that is too damped to count as a plasmon. The lowest zero that is sharp, or has little loss, is the plasmon at 14.43 eV.", "Up to 8 eV, the mean ε₂ of the transitions between bands has a local peak of 26 at 2.7 eV. It is already over 1 at 0.3 eV, the lowest energy that is looked at, so no onset is given. A clear window, in which it stays under 1 just above the plasmon, is looked for only where the plasmon lies under 5 eV.", "At 633 nm, depending on the polarisation, it reflects 47% across c and 42% along c, a contrast of 5 points.", "The absorption of a small sphere of it in water has no strong, clear peak between 0.5 and 5 eV, but rises to 68 μm² per μm³ by 5 eV. The sphere's plasmon needs ε₁ near −3.5 and a small ε₂.", "From 3.08 eV to 4.71 eV, ε₁ is negative for one polarisation and positive for another, and that is the widest of several such stretches. But to count as hyperbolic it has to be larger in size than ε₂ in both, and no such range is 0.05 eV wide. Within that stretch it comes nearest at 4.17 eV, where ε is −7.3 + 12i across c and 7.1 + 12i along c."]}, "run_times": {"this_property": ["r²SCAN single point with independent-particle optics (12 atoms, 288 k-points, 100 empty bands): 72 min on 4 vCPUs (AMD EPYC)."]}}